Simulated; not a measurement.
{"material": "amorphous Hf₇₅Fe₂₅", "nominal_atomic_percent": {"Fe": 25.0, "Hf": 75.0}, "how_its_cells_were_made": "The learned potential PET-OMat-S 1.0 cooled 6 melts of about 100 atoms (starting temperature 2100 to 2700 K) at 17 to 21 K/ps, with its pressure corrected to DFT's, to 45% of their starting temperature, and then to 300 K in a few ps. VASP, in r²SCAN at one k-point, with collinear spin from a ferromagnetic start, then relaxed each glass's atoms and volume at 0 K. So fast a quench leaves more disorder than a real glass has, and the composition may really crystallise or unmix.", "cell": "Number 2 of 6. One cell's values scatter about the glass's.", "atoms_in_the_cell": {"Fe": 25, "Hf": 75}, "structure": {"method": "A learned potential's quench, relaxed in r²SCAN by VASP.", "cubic_cell_side_angstrom": 12.454, "positions_angstrom": {"Fe": [[8.7, 9.37, 0.35], [2.44, 9.95, 6.11], [11.79, 11.52, 11.98], [6.97, 11.67, 7.32], [3.12, 2.59, 8.58], [1.81, 9.04, 1.85], [11.78, 7.2, 10.5], [11.93, 2.76, 3.39], [12.38, 5.23, 11.72], [8.43, 4.99, 12.44], [4.44, 11.36, 0.51], [10.45, 6.93, 5.16], [10.68, 10.1, 7.81], [10.01, 6.33, 2.92], [5.81, 7.72, 2.96], [2.23, 0.63, 6.41], [3.54, 3.93, 0.99], [1.07, 11.44, 10.4], [0.87, 0.92, 11.83], [7.2, 4.44, 5.17], [5.29, 11.64, 10.05], [11.7, 11.96, 3.95], [0.94, 6.77, 8.07], [4.68, 5.76, 2.08], [8.91, 2.81, 6.49]], "Hf": [[8.33, 2.22, 2.33], [10.19, 7.18, 0.28], [0.41, 8.09, 6.01], [3.76, 2.53, 5.83], [7.91, 1.97, 8.63], [0.08, 5.18, 3.77], [11.04, 12.22, 9.57], [4.51, 5.45, 11.8], [4.8, 8.68, 5.28], [11.06, 10.3, 1.68], [0.97, 2.79, 1.35], [8.63, 5.16, 7.48], [12.13, 7.86, 2.81], [7.07, 4.87, 10.12], [1.01, 1.37, 8.86], [3.71, 1.44, 1.39], [5.21, 2.73, 10.27], [6.0, 0.23, 2.97], [11.22, 0.93, 1.66], [3.29, 0.49, 10.92], [11.47, 5.06, 6.59], [5.06, 7.6, 10.15], [4.01, 8.15, 0.8], [0.48, 9.3, 8.97], [5.99, 3.68, 7.35], [0.46, 8.85, 12.21], [11.66, 2.48, 11.21], [6.92, 7.22, 0.33], [2.24, 5.44, 6.18], [6.32, 0.43, 12.25], [10.66, 7.5, 8.06], [1.64, 0.86, 3.8], [9.59, 4.28, 4.43], [3.09, 8.03, 7.7], [1.59, 11.57, 1.02], [10.16, 5.08, 10.32], [4.26, 11.84, 5.5], [6.2, 3.43, 0.59], [9.34, 12.13, 6.91], [7.76, 7.08, 5.16], [5.09, 0.77, 8.05], [10.63, 4.25, 1.32], [5.43, 9.93, 8.08], [5.04, 5.69, 4.88], [2.24, 3.45, 11.16], [8.93, 11.79, 3.17], [8.16, 7.57, 10.02], [5.62, 3.14, 3.48], [8.29, 9.27, 7.5], [6.47, 9.85, 11.36], [2.72, 11.35, 8.25], [2.65, 7.35, 3.57], [10.55, 1.47, 4.96], [7.11, 1.33, 5.48], [8.01, 11.59, 9.63], [9.14, 11.98, 0.05], [0.05, 11.64, 6.59], [7.49, 5.4, 2.6], [10.43, 9.72, 5.1], [3.85, 10.45, 2.82], [8.67, 2.53, 11.61], [0.6, 4.5, 8.98], [6.05, 6.82, 7.56], [0.75, 2.76, 5.95], [3.7, 5.02, 8.8], [2.73, 4.02, 3.42], [3.22, 9.94, 10.89], [8.72, 8.51, 2.78], [7.08, 10.55, 4.97], [1.1, 10.29, 3.97], [1.98, 6.84, 10.49], [10.75, 2.51, 8.17], [1.7, 5.86, 1.09], [10.26, 9.57, 10.62], [6.58, 10.11, 1.79]]}}, "density": {"method": "The volume that VASP's r²SCAN gave after the learned potential's quench.", "known_error": "Against 31 measured amorphous metals it was 3% high on average, and its root-mean-square error in a change was 9%.", "g_per_cm3": 12.7}}